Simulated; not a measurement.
{"formula": "CsCoCl3", "space_group": "P6_3/mmc", "property": "magnetic ground state among collinear orders", "method": {"name": "r²SCAN+U+rVV10 (U = 2.3 eV on Co)", "program": "dft", "known_error": "On oxides and halides with a U in our tests, it told rightly whether a magnet has a net moment or is an antiferromagnet in 158 of 184, missed measured ordered moments by 0.3 μB on average, and gave an order to 10 of 11 that really have none. Its competing phases and elements may have used one too. Put on one zero, their energies agreed within 0.13 meV per atom in nine of ten, but about one magnetic run in fifty ended in another state."}, "notes": ["The moments are spins alone, and a site's is that within a sphere whose radius is about 0.4 of its atom's shortest bond.", "In our tests on five chlorides and bromides, the gap in r²SCAN with a U was up to 1.5 eV too narrow."], "caution": "Some of these results are doubtful; see the notes after them.", "values": {"magnetic_order": "antiferromagnetic", "kind_of_order_is_decided_in_this_method": true, "net_moment_μB_per_formula_unit": 0.0, "site_moments_μB": {"Co": [2.66, -2.66]}, "list_of_orders": [{"order": "the ground state's order (spins opposed in all of the Co–Co pairs at 2.99 Å and 2/3 at 7.15 Å)", "energy_meV_per_magnetic_atom": -7.7}, {"order": "spins opposed in all of the Co–Co pairs at 2.99 Å and none at 7.15 Å", "energy_meV_per_magnetic_atom": -7.4}, {"order": "spins opposed in half of the Co–Co pairs at 2.99 Å and 2/3 at 7.15 Å", "energy_meV_per_magnetic_atom": -4.4}, {"order": "spins opposed in half of the Co–Co pairs at 2.99 Å and none at 7.15 Å", "energy_meV_per_magnetic_atom": -4.0}, {"order": "parallel spins", "energy_meV_per_magnetic_atom": 0}]}, "structure": {"cell": {"a": 7.157, "c": 5.947}, "sites": [["Cs", "2c", "1/3", "2/3", 0.25], ["Co", "2a", 0, 0, 0], ["Cl", "6h", 0.8424, 0.6848, 0.25]], "relaxed_in": "r²SCAN+U+rVV10 (U = 2.3 eV on Co)", "starting_structure": "a measured one from the Crystallography Open Database"}, "measured": ["The measured magnetic order is antiferromagnetic, at low temperature (quoted by Petrenko et al., arXiv:cond-mat/0007161, 2000).", "The measured ordered moment of its Co atoms is 3.11 μB, extrapolated to 0 K, by neutron diffraction, on a single crystal (Mekata and Adachi, Journal of the Physical Society of Japan, 1978).", "A real order can be non-collinear, or repeat over a longer distance than any of the few arrangements that are calculated.", "An ordered moment that is measured by neutrons includes the orbital part, and in an antiferromagnet is lowered by zero-point fluctuations of the spins, while a calculated one is the spin within a sphere."], "ground_state": {"method": "r²SCAN+U+rVV10", "program": "dft", "energy_above_hull_meV_per_atom": 0}, "notes_on_the_results": {"notes": ["By their coarse meshes of k-points, the list's energies can be several meV off.", "Spins are opposed in all of the Co–Co pairs at 2.97 Å. The spins form alternating (102) layers, 2.7 Å apart.", "This is the lowest state found from seven collinear starts. The list's distances and energies, per Co, are from rougher runs with fewer k-points, on the structure relaxed from parallel spins. With the two compared states relaxed and with the full k-points, this state lies 8.3 meV per Co below parallel spins. The list leaves out further states, from −0.7 up.", "The electrons with a U may settle in several states, and this is the lowest that a search found in this cell."]}}